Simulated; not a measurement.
{"material": "amorphous Zr₅₅Ta₃₀Ba₁₀La₅ oxide", "family": "amorphous high-κ oxides", "design": {"base": "Zr", "second": "Ta", "second_percent": 30, "third": "La", "third_percent": 5, "fourth": "Ba", "fourth_percent": 10, "nitrogen": 0}, "nominal_atomic_percent": {"Ba": 3.31, "La": 1.65, "O": 66.94, "Ta": 9.92, "Zr": 18.18}, "method": "One cell of this glass, which learned potentials quenched from the melt and DFT then relaxed. One cell's values scatter about the glass's. Springs kept the hot anions from pairing. So fast a quench leaves more disorder than a real glass has, and the composition may really crystallise or unmix. VASP then calculated the cells in r²SCAN+rVV10 at one k-point, without spin. A cell counts as relaxed if no force is over 0.15 eV/Å. A learned potential proposes how the ions follow a strain or a field, and directions in which it slides are pinned. That can leave one cell's modulus a fifth too high. The moduli are Voigt's averages, an upper bound. Neighbours are counted within 1.32 times the cation's usual distance to its three nearest anions, and their means are over the cations. The mean bond length averages each kind of bond's median. The formation energy is from the elements' crystals and molecules, whose runs had their own cutoff and k-meshes, with no correction. The electrons' responses are plain r²SCAN's. The spectrum is of independent electrons on a finer mesh, with the empty bands raised by HSE06's shift. Tauc's line is fitted where α is 30,000 to 200,000 per cm, and no gap is given where it ends well below the cells' lowest transitions. The index is at 633 nm, from ε∞ in a finite field, with that spectrum's dispersion.", "check_against_measurements": {"summary": "Against measurements on dense films and bulk glasses of oxides and oxynitrides, this method's mean error, and its root-mean-square error in a change, were: density 1% low and 5% (45 cases); Young's modulus 18% low and 21% (29 cases); index 1% high and 3% (34 cases); dielectric constant κ 3% low and 37% (76 cases); Tauc gap 13% low and 23% (31 cases, and 1 with no value). Over amorphous materials of all sorts, they were 1% high and 2% for 50 bond lengths, and 1% high and 13% for 53 coordination numbers. No formation energy or thermal conductivity was compared.", "properties": {"density": {"bar": "met", "least_change_taken_as_resolved": "12%"}, "Young's modulus": {"bar": "missed, with an error in a change of 21% (23% among films), against a bar of 11% and 64% for predicting no change", "least_change_taken_as_resolved": "26%"}, "refractive index": {"bar": "missed, with an error in a change of 4.1% among films, against a bar of 3.5% and 19% for predicting no change", "least_change_taken_as_resolved": "7%"}, "dielectric constant κ": {"bar": "missed, with an error in a change of 37% (45% among films), against a bar of 15% and 90% for predicting no change", "least_change_taken_as_resolved": "57%"}, "Tauc gap": {"bar": "missed, with an error in a change of 23%, against a bar of 9% and 39% for predicting no change", "least_change_taken_as_resolved": "26%"}, "mean bond length": {"bar": "missed, with an error in a change of 2.7% among films, against a bar of 2% and 22% for predicting no change", "least_change_taken_as_resolved": "4%"}, "mean coordination number": {"bar": "missed, with an error in a change of 13% (15% among films), against a bar of 10% and 69% for predicting no change", "least_change_taken_as_resolved": "17%"}}}, "known_limit": "In the comparison with measurements, five of nine films with much La or Zr had a calculated κ of 1.6 to 1.8 times the measured one, though two of LaLuO₃ had a third too little. So a rise in κ that comes from adding either may not be real.", "atoms_in_the_cell": {"Ba": 3, "La": 2, "O": 67, "Ta": 10, "Zr": 18}, "density_g_per_cm3": 6.346, "youngs_modulus_gpa": 112.084, "mean_coordination": 6.697, "mean_bond_length_angstrom": 2.237, "formation_energy_ev_per_atom": -3.44, "bulk_modulus_gpa": 103.458, "shear_modulus_gpa": 42.474, "failures": [], "structure_from_the_learned_potential": {"cubic_cell_side_angstrom": 11.13, "positions_angstrom": {"Ba": [[10.77, 2.389, 6.315], [6.286, 6.699, 10.438], [2.924, 6.031, 8.904]], "La": [[3.365, 3.77, 5.394], [9.971, 3.833, 10.067]], "O": [[3.468, 10.174, 1.065], [4.803, 1.666, 0.914], [9.17, 10.413, 1.925], [4.243, 8.064, 0.145], [1.793, 0.163, 10.041], [6.874, 7.535, 7.622], [6.602, 2.264, 9.489], [10.632, 1.166, 2.862], [7.213, 5.347, 2.794], [7.558, 8.098, 0.993], [3.839, 9.834, 3.691], [8.269, 5.01, 8.743], [5.336, 2.683, 6.775], [9.533, 6.667, 2.846], [9.2, 1.156, 8.691], [6.46, 0.429, 7.557], [0.722, 3.631, 0.981], [7.819, 9.209, 3.74], [7.976, 0.36, 11.111], [4.479, 8.218, 8.814], [10.585, 8.359, 0.988], [10.334, 9.915, 9.955], [3.299, 1.261, 3.709], [10.644, 1.325, 11.101], [1.707, 8.438, 9.681], [7.987, 2.925, 6.247], [6.638, 5.14, 6.496], [7.414, 9.746, 9.276], [3.601, 3.866, 2.949], [1.401, 4.766, 6.552], [4.164, 6.137, 1.886], [1.573, 6.225, 11.115], [5.485, 8.729, 5.826], [9.079, 7.648, 9.743], [1.261, 3.103, 4.257], [5.345, 4.57, 9.139], [5.661, 8.158, 3.161], [0.596, 2.438, 9.143], [7.504, 6.751, 4.915], [4.887, 10.797, 9.459], [3.859, 10.405, 7.248], [10.154, 8.251, 6.845], [5.094, 0.31, 5.212], [9.512, 4.016, 3.885], [9.585, 5.462, 6.307], [0.269, 10.971, 7.536], [9.833, 0.076, 5.562], [0.725, 5.62, 2.711], [3.106, 3.92, 11.128], [0.603, 7.089, 4.954], [7.39, 10.922, 5.134], [8.981, 3.327, 1.009], [2.021, 7.868, 2.39], [6.166, 3.356, 4.107], [10.56, 9.366, 4.093], [11.129, 6.365, 8.427], [5.8, 4.317, 0.897], [2.142, 1.292, 1.533], [5.02, 5.791, 4.355], [3.536, 2.165, 9.446], [1.151, 0.312, 4.72], [8.171, 1.331, 3.373], [4.148, 6.077, 6.696], [10.112, 5.667, 0.182], [2.911, 1.618, 6.478], [5.848, 11.015, 2.623], [1.753, 9.298, 5.953]], "Ta": [[7.533, 0.525, 9.209], [5.913, 9.884, 4.195], [0.028, 0.338, 9.371], [8.98, 10.795, 3.892], [5.267, 4.717, 2.692], [11.096, 9.708, 6.023], [4.086, 0.48, 2.108], [1.294, 1.557, 3.301], [0.173, 6.144, 6.476], [5.671, 6.733, 5.909]], "Zr": [[3.04, 10.885, 5.414], [8.827, 9.397, 0.18], [3.887, 8.276, 2.089], [5.695, 9.429, 7.915], [7.908, 4.687, 4.759], [9.152, 1.38, 1.399], [10.119, 4.776, 2.078], [0.071, 7.432, 10.431], [6.774, 3.804, 7.935], [6.644, 1.716, 5.295], [7.634, 7.359, 2.882], [4.978, 3.137, 10.626], [0.165, 7.717, 3.007], [2.239, 5.154, 1.473], [4.342, 1.154, 7.896], [8.771, 6.936, 7.962], [3.362, 9.494, 10.119], [1.82, 2.258, 10.844]]}}, "structure_relaxed_by_dft": {"cubic_cell_side_angstrom": 11.09, "positions_angstrom": {"Ba": [[10.755, 2.385, 6.332], [6.261, 6.656, 10.423], [2.914, 5.986, 8.873]], "La": [[3.336, 3.79, 5.363], [9.924, 3.834, 10.015]], "O": [[3.393, 10.11, 1.055], [4.729, 1.658, 0.933], [9.126, 10.369, 1.894], [4.238, 8.046, 0.111], [1.815, 0.163, 9.998], [6.828, 7.526, 7.594], [6.544, 2.261, 9.433], [10.537, 1.102, 2.926], [7.205, 5.336, 2.803], [7.529, 8.07, 0.994], [3.798, 9.81, 3.653], [8.233, 5.004, 8.701], [5.31, 2.692, 6.743], [9.529, 6.628, 2.89], [9.182, 1.185, 8.678], [6.453, 0.44, 7.501], [0.705, 3.621, 1.033], [7.81, 9.189, 3.73], [7.923, 0.375, 11.067], [4.438, 8.209, 8.752], [10.567, 8.315, 1.013], [10.329, 9.87, 9.945], [3.252, 1.28, 3.709], [10.626, 1.32, 11.084], [1.693, 8.4, 9.637], [7.969, 2.932, 6.229], [6.601, 5.137, 6.46], [7.407, 9.715, 9.237], [3.552, 3.904, 2.914], [1.402, 4.777, 6.556], [4.282, 6.113, 1.81], [1.521, 6.162, 11.043], [5.448, 8.723, 5.795], [9.025, 7.637, 9.707], [1.221, 3.107, 4.266], [5.304, 4.568, 9.116], [5.659, 8.119, 3.174], [0.611, 2.436, 9.124], [7.486, 6.757, 4.919], [4.909, 10.784, 9.433], [3.847, 10.395, 7.242], [10.147, 8.186, 6.814], [5.075, 0.331, 5.168], [9.464, 3.932, 3.845], [9.553, 5.425, 6.233], [0.276, 10.906, 7.519], [9.795, 0.05, 5.565], [0.725, 5.568, 2.759], [3.101, 3.938, 0.039], [0.637, 7.109, 4.944], [7.372, 10.895, 5.112], [8.936, 3.316, 0.979], [2.097, 7.598, 2.323], [6.13, 3.339, 4.074], [10.552, 9.33, 4.052], [11.042, 6.311, 8.412], [5.871, 4.241, 0.89], [2.086, 1.249, 1.543], [4.998, 5.76, 4.316], [3.502, 2.173, 9.429], [1.128, 0.321, 4.737], [8.091, 1.328, 3.331], [4.123, 6.025, 6.658], [10.03, 5.656, 0.198], [2.883, 1.629, 6.477], [5.807, 10.927, 2.569], [1.795, 9.265, 5.934]], "Ta": [[7.5, 0.54, 9.162], [5.913, 9.858, 4.176], [0.046, 0.344, 9.347], [8.978, 10.777, 3.868], [5.297, 4.652, 2.672], [11.089, 9.662, 5.979], [4.02, 0.445, 2.118], [1.249, 1.563, 3.299], [0.163, 6.157, 6.45], [5.63, 6.72, 5.853]], "Zr": [[3.031, 10.872, 5.409], [8.772, 9.373, 0.149], [3.916, 8.232, 2.062], [5.687, 9.397, 7.88], [7.928, 4.684, 4.763], [9.09, 1.377, 1.393], [10.107, 4.725, 2.063], [0.055, 7.404, 10.381], [6.725, 3.81, 7.899], [6.627, 1.719, 5.277], [7.642, 7.342, 2.879], [4.951, 3.126, 10.606], [0.193, 7.669, 2.96], [2.277, 5.243, 1.515], [4.326, 1.176, 7.888], [8.721, 6.919, 7.924], [3.334, 9.481, 10.058], [1.805, 2.277, 10.846]]}}, "run_times": ["melt and quench on the learned potential PET-MAD-S 1.6 (with VASP's single points, to correct its pressure), 6 runs (96 to 100 atoms): 6,187 to 7,131 s each on 4 vCPUs (AMD EPYC).", "r²SCAN+rVV10 relaxation in VASP, 6 runs (96 to 100 atoms): 647 to 3,022 s each on 16 vCPUs (AMD EPYC, Intel Xeon).", "r²SCAN response to a field in VASP, 4 runs (96 to 100 atoms): 2,148 to 2,673 s each on 16 vCPUs (AMD EPYC, Intel Xeon).", "r²SCAN+rVV10 force constants in VASP, 4 runs (96 to 100 atoms): 411 to 1,082 s each on 16 vCPUs (AMD EPYC, Intel Xeon).", "r²SCAN+rVV10 elastic constants in VASP, 6 runs (96 to 100 atoms): 661 to 1,627 s each on 16 vCPUs (AMD EPYC, Intel Xeon).", "HSE06 levels in VASP, 4 runs (96 to 100 atoms): 169 to 551 s each on 16 vCPUs (AMD EPYC, Intel Xeon).", "r²SCAN optical spectrum in VASP, 4 runs (96 to 100 atoms): 428 to 1,289 s each on 16 vCPUs (AMD EPYC, Intel Xeon)."]}